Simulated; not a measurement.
{"formula": "Ba3CaSb2O9", "space_group": "P-3m1", "property": "spin–orbit splittings at the band edges", "method": {"name": "r²SCAN with spin–orbit coupling", "program": "dft", "known_error": "In our tests on 11 semiconductors with no atom heavier than tellurium, r²SCAN's split-off energies were typically 5% under the measured ones (in Carrier and Wei, arXiv:cond-mat/0403409), while its gaps are usually too narrow, and its spin splittings have had only one test against measurement (Sakano et al., arXiv:1205.3005)."}, "notes": ["The bands, and so the gap, were made self-consistent with spin–orbit coupling, with no atom moved.", "The crystal has an inversion, which with time reversal keeps every level twofold, so no band's spins are split.", "The remaining notes are on the crystal's structure and ground state.", "The gap in r²SCAN is typically 20 to 30% too narrow, by our tests."], "caution": "The crystal's structure or ground state is in some doubt; see the notes after the results.", "structure": {"cell": {"a": 5.894, "c": 7.279}, "sites": [["Ba", "1a", 0, 0, 0], ["Ba", "2d", "1/3", "2/3", 0.3402], ["Ca", "1b", 0, 0, 0.5], ["Sb", "2d", "1/3", "2/3", 0.8348], ["O", "3e", 0.5, 0, 0], ["O", "6i", 0.1756, 0.8244, 0.6875]], "relaxed_in": "r²SCAN", "starting_structure": "a calculated one from the Alexandria database"}, "values": {"r²SCAN_gap_without_the_coupling_eV": 1.86, "r²SCAN_gap_with_the_coupling_eV": 1.85, "valence_top_at": "A", "conduction_bottom_at": "Γ", "valence_spin_splitting_meV": 0, "valence_spin_splitting_coefficient_α_eV_Å": 0, "conduction_spin_splitting_meV": 0, "conduction_spin_splitting_coefficient_α_eV_Å": 0}, "ground_state": {"method": "r²SCAN", "program": "dft", "energy_above_hull_meV_per_atom": 7, "magnetic_order": "none"}, "notes_on_the_results": {"notes": ["Without the coupling, the valence edge at A has three levels within 8.0 meV. With it, the second pair of levels there lies 8.9 meV lower than the first, and the third 25 meV lower. The closest fit to one threefold level has a split-off energy of 19 meV. That doesn't count as a value, since unrelated levels can fit so small an energy by chance.", "Without the coupling, the conduction edge isn't a threefold level that lies clear of the other bands, so it gets no split-off energy.", "The remaining notes are on the crystal's structure and ground state.", "The crystal lies 7 meV per atom above another structure of this formula, a measured one (COD 2104082) in space group C2/c."]}, "run_times": {"this_property": ["r²SCAN+SOC single point with band energies (15 atoms, 4×4×4 k-mesh, with a search for the band edges over many further k-points): 17 s on 16 vCPUs (Intel Xeon)."]}}